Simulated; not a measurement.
{"formula": "Hg4BeSe5", "space_group": "I-4", "property": "point defect", "of": {"defect": "Li on Be's site"}, "method": {"name": "DD-RSH-CAM supercell at one k-point, with the atoms held where r²SCAN+rVV10 left them after a search in PBEsol, and corrected for its size", "program": "VASP 6.6.1, with our DFT code for the band gap and the permittivities, and pydefect 0.10.1 for the correction", "known_error": "Four deep acceptors' levels were 0.4 to 1.2 eV deeper than measured."}, "notes": ["Those differ slightly, which adds to the error of any difference between the runs, and can by itself fail a check.", "Charges from +1 to −1 were calculated, in a supercell of 50 atoms whose images lie 11.1 Å apart. There, at one mean-value k-point, away from Γ, VASP relaxed eight defect structures with PBEsol, and then, with r²SCAN+rVV10, the best at each charge that the defect held. A relaxation stops, often at its first step in the second functional, once it is predicted to gain under 4 meV more in the first or 8 meV in the second, and that gain is counted. One that runs out of steps may have up to 50 meV left. The size correction (after Kumagai and Oba) uses a static permittivity of 18.8 to 20.0 by axis, from our DFT code's perturbation theory with r²SCAN. That functional gives this crystal a direct gap of only 0.16 eV, so the permittivity is a rough one, from a coarse k-mesh that avoids the points of high symmetry.", "This Li has no valence electron left to give once the defect's charge is −1, so at +1 the further holes are on the host's atoms. Only the nearest neighbours are listed, so longer bonds may be left out.", "The remaining notes are on the crystal's structure and ground state.", "With spin–orbit coupling a gap in r²SCAN+rVV10 is usually too narrow, so it needn't be nearer the real one than the gap without."], "caution": "Some of these results are doubtful; see the notes after them.", "structure": {"cell": {"a": 9.336, "c": 5.957}, "sites": [["Hg", "8g", 0.1011, 0.2874, 0.4983], ["Be", "2a", 0, 0, 0], ["Se", "2c", 0, 0.5, 0.25], ["Se", "8g", 0.0843, 0.8201, 0.789]], "relaxed_in": "r²SCAN+rVV10", "starting_structure": "a calculated one, made by putting other elements into a structure from the Materials Project or the Crystallography Open Database and relaxing it with the learned potential PET-OMat"}, "values": {"host_band_gap_eV": 0.77, "stable_charges": [1, -1], "further_charges_may_be_stable": true, "transition_levels": [{"charges": "+1/-1", "above_valence_band_eV": 0.11, "below_conduction_band_eV": 0.66}]}, "ground_state": {"method": "r²SCAN+rVV10", "program": "our DFT code", "energy_above_hull_meV_per_atom": 35, "magnetic_order": "none"}, "notes_on_the_results": {"notes": ["VASP then ran DD-RSH-CAM on three of the defect's structures and on the perfect cell, with the atoms held. Those are the states that were stable in r²SCAN or might become so, and the hybrid hasn't tested any other charge. The valence-band top is the perfect cell's highest level, moved by r²SCAN's step from its k-point to the true top, and the gap of 0.8 eV is DD-RSH-CAM's by our DFT code. Spin–orbit coupling is left out, and may narrow that gap by up to a few tenths of an eV. DD-RSH-CAM's share of exact exchange falls from 100% at short range to 8% at long range, which is the inverse of the crystal's electronic permittivity, and is half way between at 0.4 Å.", "As the Fermi level rises through the gap, the defect's charge goes from +1 to −1. (+1/−1) lies 0.11 eV above the valence-band top and 0.66 eV below the conduction-band bottom. It takes more than one electron at once, but there the charge 0 lies 0.10 eV higher by a hydrogen-like estimate, so near that a negative U isn't shown.", "Counting from the valence-band top, the study from r²SCAN+rVV10's energies, in HSE06's gap of 0.6 eV, has (0/−1) shallow, about 0.014 eV from the valence-band top by a hydrogen-like model.", "At a charge of −1, it has 4 Se at 2.42 Å, where Be had 4 Se at 2.24 Å. At a charge of +1, it has 4 Se at 2.34 to 2.49 Å, where Be had 4 Se at 2.24 Å, and lies 0.6 Å off the site, and 2 Se atoms have moved 0.7 to 0.8 Å off their sites, and two Se have formed a bond of 2.41 Å.", "In DD-RSH-CAM some of the charge is in a band at a charge of 0, so that state is left out.", "These further numbers aren't settled. A state at a charge of 0 isn't counted, since some of the charge is in a band. If it is counted, then by DD-RSH-CAM's own states, at +1, 0 and −1, (+1/0) lies 0.05 eV above the valence-band top, and (0/−1) lies 0.16 eV above the valence-band top. The energy of so spread a hole depends on the cell. At its one k-point, the perfect crystal's highest filled level lies 0.15 eV below the valence-band top, and the hole gains up to 0.15 eV by exchange with itself.", "A charge of 0 came out stable in r²SCAN, and here its energy is only an estimate, so the level that skips it may be false.", "The level (+1/−1) lies so near the valence-band top that the charge +1 may not be stable.", "The remaining notes are on the crystal's structure and ground state.", "In r²SCAN+rVV10, a gap as narrow as this crystal's is often half the real one, or less."]}, "run_times": {"this_property": ["Our DFT code, r²SCAN DFPT permittivity and Born charges with their ground state (10 atoms, 160 k-points, 10×10×10 k-mesh for the density and further k-points of its own for the field's response): 3.4 min on 16 vCPUs (AMD EPYC).", "Our DFT code, RPA@r²SCAN dielectric matrix at one q-point with its ground state (10 atoms, 3 k-points, 1,083 empty bands, 150 eV screening cutoff): 26 s on 16 vCPUs (AMD EPYC).", "Our DFT code, DD-RSH-CAM single point (10 atoms, 81 k-points): 2.1 min on 16 vCPUs (Intel Xeon).", "Our DFT code, DD-RSH-CAM's screened stand-in single point with band energies (10 atoms, 81 k-points, bands at 3 k-points): 2.6 min on 16 vCPUs (Intel Xeon).", "Our DFT code, r²SCAN single point, 2 runs (10 atoms): 8 s (32 k-points) and 15 s (160 k-points) on 4 vCPUs (AMD EPYC).", "Our DFT code, r²SCAN single point with band energies (10 atoms, 96 k-points, bands at 91 k-points): 10 s on 16 vCPUs (AMD EPYC).", "Our DFT code, r²SCAN single point with band energies, 2 runs (10 atoms, 96 k-points, bands at 3 k-points): 10 s each on 4 vCPUs (AMD EPYC).", "Our DFT code, HSE06 single point (10 atoms, 81 k-points): 86 s on 16 vCPUs (Intel Xeon).", "Our DFT code, HSE06 single point with band energies (10 atoms, 81 k-points, bands at 3 k-points): 81 s on 16 vCPUs (AMD EPYC).", "Our DFT code, r²SCAN single point with band energies (10 atoms, 81 k-points, bands at 4 k-points): 15 s on 4 vCPUs (Intel Xeon 6975P-C).", "Our DFT code, r²SCAN DFPT permittivity and Born charges with their ground state (10 atoms, 45 k-points): 12 min on 4 vCPUs (Intel Xeon 6975P-C).", "Our DFT code, r²SCAN DFPT Γ-point phonons with their ground state (10 atoms, 45 k-points): 93 min on 4 vCPUs (AMD EPYC).", "pydefect, finite-size charge corrections, 9 runs: 1 to 3 s each on 4 vCPUs, summing to 17 s.", "Its runs, timed or not, include those on the perfect crystal, and the semilocal search for the defect's structures."]}}